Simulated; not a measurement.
{"formula": "CsKNaCl3", "space_group": "P2_1/m", "property": "effective masses", "method": {"name": "r²SCAN+rVV10 without spin–orbit coupling or phonons, as the bare bands' conductivity masses, averaged over each edge's carriers at 300 K", "program": "The DFT code and BoltzTraP2 26.3.1", "known_error": "In our tests against HSE06 with spin–orbit coupling, r²SCAN's mean masses were 8% off for the electrons of 12 semiconductors and 13% off for the holes of nine, which were mostly too light."}, "notes": ["A carrier's mass is the harmonic mean over directions.", "The distance to the next band is the least at one k-point, among the states within 0.1 eV of the edge.", "Values are capped at 50 mₑ. A heavier mass is only rough, and the interpolation's noise can make it far too light.", "The remaining notes are on the crystal's structure and ground state.", "The gap of a halide in r²SCAN+rVV10 is typically 25 to 35% too narrow, by our tests."], "caution": "The crystal's structure or ground state is in some doubt; see the notes after the results.", "structure": {"cell": {"a": 7.734, "b": 4.474, "c": 11.028, "beta": 102.64}, "sites": [["Cs", "2e", 0.3454, 0.25, 0.3182], ["K", "2e", 0.7618, 0.25, 0.053], ["Na", "2e", 0.1255, 0.25, 0.6432], ["Cl", "2e", -0.038, 0.25, 0.8369], ["Cl", "2e", 0.435, 0.25, 0.8296], ["Cl", "2e", 0.7922, 0.25, 0.4723]], "relaxed_in": "r²SCAN+rVV10", "starting_structure": "a calculated one from the Alexandria database"}, "values": {"electron_mass_mₑ": 0.45, "electron_masses_by_direction_mₑ": {"at 7° from a": 0.46, "across that direction": 0.44}, "electron_density_of_states_mass_mₑ": 0.44, "effective_density_of_conduction_states_at_300_K_per_cm3": 7.3e+18, "conduction_bottom_at": "Γ", "distance_to_the_next_conduction_band_eV": 0.7, "hole_mass_mₑ": 2.5, "hole_masses_by_direction_mₑ": {"along a": 0.9, "along b": 11, "normal to the ab plane": "over 50"}, "hole_density_of_states_mass_mₑ": 5.3, "effective_density_of_valence_states_at_300_K_per_cm3": 3.1e+20, "valence_top_at": "Γ", "distance_to_the_next_valence_band_eV": 0.0}, "ground_state": {"method": "r²SCAN+rVV10", "program": "dft", "energy_above_hull_meV_per_atom": 38, "magnetic_order": "none"}, "notes_on_the_results": {"notes": ["Holes, whose edge lies at Γ: 0.90 mₑ along a, 11.4 along b and 120 normal to the ab plane, with a harmonic mean of 2.49. Their density-of-states mass, with all bands and valleys, is 5.30 mₑ. At the edge's own wavevector, the next band lies 0.03 eV lower. Among the states within 0.1 eV of the edge, that vertical distance falls to zero.", "The remaining notes are on the crystal's structure and ground state.", "The crystal's relaxation moved far from the starting structure."]}, "run_times": {"this_property": ["r²SCAN+rVV10 single point with band energies, 5 runs (12 atoms, 30 k-points): from 4 s (bands at 46 k-points) to 14 s (bands at 261 k-points) on 16 vCPUs, summing to 41 s.", "BoltzTraP2, band interpolation and Boltzmann transport (12 atoms, 8 bands, 541 irreducible k-points): 6 s on 4 vCPUs (AMD EPYC).", "Together these used 11 vCPU-minutes."]}}